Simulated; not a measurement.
{"formula": "MgS2O7", "space_group": "P-1", "property": "orbital make-up of the electronic states", "method": {"name": "r²SCAN, with Löwdin's projections of the states", "program": "our DFT code", "known_error": "In our tests on 61 crystals, our DFT code and VASP agreed within 0.05 eV on a centre and 1 point on a share nine times in ten, but another choice of orbitals often changes a share by 10 to 60% of itself, and typically moves a centre by 0.1 eV, or by 0.3 for an early metal's d and 0.7 for a metal's p."}, "notes": ["Our DFT code projects the states on free atoms' orbitals, made orthogonal by Löwdin's method, and our own script averages over energy, so counts and shares are approximate.", "A shell's centre is the mean energy of the middle 80% of its filled states, over all its element's atoms, and its marks are the means around their 10% and 90% points. Its count includes its share of the bonds, so a formally empty shell has one too.", "Energies are from the valence-band top, and states are counted down to −12 eV. A shell may have gaps between its marks, so its centre is a mean and needn't be a level. Weight in a distant band can pull a mark far out, and the centre too.", "The shares of the highest filled and the lowest empty state are means over any states that are degenerate with them. Those within 0.3 eV can differ, since a flatter band nearby can outweigh that state.", "The remaining notes are on the crystal's structure and ground state.", "The gap in r²SCAN is typically 20 to 30% too narrow, by our tests."], "caution": "Some of these results are doubtful; see the notes after them.", "structure": {"cell": {"a": 4.911, "b": 6.982, "c": 8.237, "alpha": 92.44, "beta": 94.7, "gamma": 105.99}, "sites": [["Mg", "1a", 0, 0, 0], ["Mg", "1h", 0.5, 0.5, 0.5], ["S", "2i", 0.0043, 0.643, 0.2662], ["S", "2i", 0.3685, 0.7505, 0.811], ["O", "2i", 0.0884, 0.8077, 0.1646], ["O", "2i", 0.1578, 0.3212, 0.6025], ["O", "2i", 0.1584, 0.8591, 0.8199], ["O", "2i", 0.2169, 0.5243, 0.8622], ["O", "2i", 0.2328, 0.558, 0.3148], ["O", "2i", 0.3974, 0.1893, 0.063], ["O", "2i", 0.4467, 0.7294, 0.647]], "relaxed_in": "r²SCAN", "starting_structure": "a calculated one from the Materials Project"}, "values": {"filled_shells": {"S 3p": {"electrons_per_atom": 1.3, "centre_eV": -6.34, "lower_mark_eV": -10.5, "upper_mark_eV": -3.1}, "O 2p": {"electrons_per_atom": 4.9, "centre_eV": -2.93, "lower_mark_eV": -7.0, "upper_mark_eV": -0.4}}, "shares_within_0.3_eV_of_the_valence_band_top_percent": {"O 2p": 99, "the rest": 1}, "shares_within_0.3_eV_of_the_conduction_band_bottom_percent": {"O 2p": 15, "S 3p": 3, "the rest": 82}, "shares_of_the_highest_filled_state_percent": {"O 2p": 99, "the rest": 1}, "shares_of_the_lowest_empty_state_percent": {"O 2p": 13, "S 3p": 2, "the rest": 85}}, "ground_state": {"method": "r²SCAN", "program": "our DFT code", "energy_above_hull_meV_per_atom": 0, "magnetic_order": "none"}, "notes_on_the_results": {"notes": ["What a shell has below the lowest energy that is counted, as in the 2s bands of N, O and F, is left out, so its count can be short. That limit may run through a band here, so the marks and centres of S 3p may depend on it.", "The rest of the states lies in shells that aren't named, such as most elements' outer s, or in no orbital, as between the atoms. At the conduction-band bottom it is so large that the named shells are a poor description. Most metals' empty p shells aren't projected on, so their neighbours' counts and shares take in part of that weight."]}, "run_times": {"this_property": ["Our DFT code, r²SCAN single point with density of states (20 atoms, 72 k-points, 756-point k-mesh for the density of states): 55 s on 16 vCPUs (Intel Xeon)."]}}